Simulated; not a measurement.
{"formula": "LaMgAu4Al2", "space_group": "R-3m", "property": "Bader charges", "method": {"name": "r²SCAN, with Bader's analysis of the density", "program": "our DFT code", "known_error": "In our tests on over 100 crystals, our DFT code's and VASP's mean charges of an element differed by 0.01 e in the median, and by about 0.3 e at most, in perchlorates, where our DFT code's match a calculation with all the electrons."}, "notes": ["Sites are numbered by element in the order of the structure's list, and are given only where an element's atoms differ by 0.05 e or more.", "A Bader charge is not an oxidation state: in a salt it's usually smaller, and in an alloy it also counts how the atoms share the space.", "Our own script averages the atoms' charges, and gives any maximum of the density on a bond between two like atoms of a non-metal or metalloid to those atoms.", "Electrons between the atoms, as in an electride, count as an atom's unless the density has a maximum there.", "The values leave out spin–orbit coupling."], "values": {"mean_charges_e": {"La": 1.68, "Mg": 1.63, "Au": -1.59, "Al": 1.53}, "charges_of_unlike_sites_e": {"Au1": -1.48, "Au2": -1.71}, "mean_basin_volumes_Å3": {"La": 21.9, "Mg": 5.2, "Au": 27.6, "Al": 9.8}}, "structure": {"cell": {"a": 4.466, "c": 27.277}, "sites": [["La", "3a", 0, 0, 0], ["Mg", "3b", 0, 0, 0.5], ["Au", "6c", 0, 0, 0.1322], ["Au", "6c", 0, 0, 0.3999], ["Al", "6c", 0, 0, 0.2378]], "relaxed_in": "r²SCAN", "starting_structure": "a calculated one from the Alexandria database"}, "ground_state": {"method": "r²SCAN", "program": "our DFT code", "energy_above_hull_meV_per_atom": 77, "magnetic_order": "none"}, "run_times": {"this_property": ["Our DFT code, r²SCAN single point with Bader charges (8 atoms, 722 k-points): 22 s on 4 vCPUs (Intel Xeon)."]}}